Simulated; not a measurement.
{"formula": "Hf2NbMn8Al", "space_group": "P3m1", "property": "plasma frequency and Fermi velocity", "method": {"name": "r²SCAN", "program": "The DFT code and BoltzTraP2 26.3.1", "known_error": "In our tests on 28 metals, its plasma frequencies missed the measured ones by 13% in the median and were mostly too high, most of all in the magnets Fe and FeSn, at 1.7 and 2.6 times the measured."}, "notes": ["BoltzTraP2 interpolated the bands from 1159 irreducible k-points. The sums over the Fermi surface are at 300 K, without spin–orbit coupling, averaged over magnetic domains. The plasma frequency is Drude's, unscreened. All electrons are taken to have one mean free path λ, which isn't calculated. Correlations that make electrons heavier are left out.", "These are the figures of the magnetic order that is given, and can change much with that order.", "The remaining notes are on the crystal's structure and ground state.", "r²SCAN can give a metal moments that are too large, or that the real one lacks, and can choose the wrong order.", "r²SCAN's large moments on Mn made several metals' volumes over 5% too large in our tests."], "caution": "The crystal's structure or ground state is in some doubt; see the notes after the results.", "values": {"plasma_frequency_eV": 1.18, "rms_fermi_velocity_1e5_m_per_s": 1.04, "resistivity_times_mean_free_path_1e-16_ohm_m2": 42.2, "lowest_plasma_frequency_eV": 0.9, "highest_plasma_frequency_eV": 1.59, "resistivity_times_mean_free_path_along_best_axis_1e-16_ohm_m2": 27.4, "resistivity_times_mean_free_path_along_worst_axis_1e-16_ohm_m2": 57.9}, "structure": {"cell": {"a": 5.06, "c": 8.081}, "sites": [["Hf", "1a", 0, 0, 0], ["Hf", "1b", "1/3", "2/3", 0.4928], ["Nb", "1a", 0, 0, 0.638], ["Mn", "1c", "2/3", "1/3", 0.0674], ["Mn", "1c", "2/3", "1/3", 0.5684], ["Mn", "3d", 0.4953, 0.5047, 0.8158], ["Mn", "3d", 0.8385, 0.1615, 0.3157], ["Al", "1b", "1/3", "2/3", 0.1261]], "relaxed_in": "r²SCAN", "starting_structure": "a calculated one, made by putting other elements into a structure from the Materials Project or the Crystallography Open Database and relaxing it with the learned potential PET-OMat"}, "ground_state": {"method": "r²SCAN", "program": "dft", "energy_above_hull_meV_per_atom": 35, "magnetic_order": "antiferromagnetic"}, "notes_on_the_results": {"notes": ["The plasma frequency is 0.90 eV in the ab plane and 1.59 along c, with a root mean square of 1.18. On their own k-mesh, these sums have 0.73 states per eV and atom at the Fermi level.", "The resistivity times λ is 57.9 × 10⁻¹⁶ Ω m² in the ab plane and 27.4 along c, with a harmonic mean of 42.2.", "The remaining notes are on the crystal's structure and ground state.", "In its magnetic order, a distortion strains the crystal by up to 1.4% and shifts atoms by up to 0.07 Å, which is averaged out in the structure that is given."]}, "run_times": {"this_property": ["r²SCAN single point with band energies, 14 runs (24 atoms, 240 k-points, spin-polarised): from 2.1 min (bands at 70 k-points) to 4.5 min (bands at 290 k-points) on 16 vCPUs (AMD EPYC), summing to 51 min.", "BoltzTraP2, band interpolation and Boltzmann transport, 4 runs (24 atoms, 26 bands): from 5 s (70 irreducible k-points) to 10 s (1,159 irreducible k-points) on 4 vCPUs (AMD EPYC), summing to 27 s.", "Together these used 14 vCPU-hours."]}}